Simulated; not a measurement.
{"step": "MoI2* → MoI* + I*", "face": "β-Mo₂N(001)", "about": "Part of a network of reactions for the thermal atomic layer deposition of Mo2N on itself. The slab was cut from the crystal at rev-vdW-DF2's lattice (a = 4.244, c = 7.987 Å), and is 10.3 Å thick, with its lowest 67% of atoms held and Mo and N outermost. In rev-vdW-DF2 it had the lowest surface energy of 12 endings with the film's own formula, of 8 low-index faces that aren't polar, each in its smallest cell. In rev-vdW-DF2's tests of this slab with Cl, CO and an adatom, a finer k-mesh than the energies' moved an energy of adsorption by up to 0.03 eV (1.3%), a wider cell (where the site was the same) by 0.01 eV (0.4%), and more held layers by 0.01 eV (0.6%), where the percentages are of those energies' mean size. In rev-vdW-DF2 3.5% of the bulk crystal's phonon modes are imaginary, down to 125i cm⁻¹, so it may distort, though this slab didn't. By that functional's static energies this ending would take up more N wherever the film is stable, so a lone fragment here binds to a face that would probably be partly covered. Vibrations are taken on a rigid slab, so by the reduced mass the stretch of a bond to one of its N, other than H's, can be a quarter or more too low. The film is taken to be this form of the crystal, though it may grow in another, or be amorphous.", "method": "Plane-wave PAW DFT in our DFT code. rev-vdW-DF2 made the structures and vibrations, from starts that learned potentials proposed, and r²SCAN+rVV10, optB88-vdW and RPBE are single points on those structures. optB88-vdW is close kin to rev-vdW-DF2, so their agreement shows little, and RPBE has no dispersion, so it binds large fragments too weakly. A star marks what is adsorbed. Each fragment is alone in its cell on a clean face, where a film that grows is crowded and rough. Energies are electronic, with no zero-point energy unless they say so. The slab is Mo72N36, with its lowest 72 atoms held, in a cell of 1.08 nm² by 25 Å, with a dipole correction. Its k-mesh is 2×2 shifted for structures and 3×3 shifted for energies, which are extrapolated from a Gaussian smearing of 0.2 eV. Each energy had a search for lower electronic states. rev-vdW-DF2's also tested for a magnet, and the other methods have spin only where it found one. Wavenumbers are with the slab held still, so by the reduced mass the stretch of a bond to one of its atoms is too low, by up to about half where that atom is much the lighter. Reactants and products are each at their lowest found, and apart, from runs that aren't among those timed here. Atoms count as bonded within 1.22 times the sum of their covalent radii plus 0.1 Å, and hollows of different stacking aren't told apart.", "search": "The learned potential PET-MAD began 18 scans and 40 guesses with the bonds half made, and refined the lowest, which it also tried at 24 other places. Another learned potential climbed from 32 copies of the lowest tops. DFT tried 3 of the lowest paths, and a lower one may exist. Moves between sites and conformers are taken to be faster than the step. One calculator jumped between all these structures, which is the likely cause of any warning on its trajectory's energy.", "known_errors": ["Against 15 barriers of small molecules on Ru, Rh, Ir and NiAl, derived from measurements (three are those of functionals that match molecular beams, one of them RPBE), the mean absolute error was 0.41 eV (46% of the mean size) in rev-vdW-DF2, 0.50 (55%) in r²SCAN+rVV10, 0.35 (39%) in optB88-vdW and 0.16 (18%) in RPBE. On average rev-vdW-DF2 put the 7 from the gas 0.56 eV (77%) too low, the 5 splittings on the surface 0.29 eV (31%) too low and the 3 recombinations 0.28 eV (22%) too high. In rev-vdW-DF2, 29 differences between them of over 0.2 eV (0.87 on average) were 58% off, and 86% had the right sign. So rev-vdW-DF2 missed our pass mark (0.2 eV and 25%, with differences under 50% off and 85% right in sign). RPBE met it. Trends between faces are barely tested. No measured case had a halogen, a precursor or a large ligand, or was on Mo or a silicide.", "In all 26 whole reactions that were checked against tabulated enthalpies (of metal halides, carbonyls and RuO₄), all four methods put the way from the gaseous precursor to the film too far uphill, by a mean 1.6 to 1.9 eV a molecule (47% to 57% of the mean size). Their spread doesn't show this error, and how it's shared among the steps is unknown.", "A random 162 steps were searched again on PET-MAD alone, about three times as hard and from another seed. In rev-vdW-DF2 its top was over 0.1 eV lower (about 14% of a typical barrier) in 24, and that much higher in 11. Only 10 of the lower ones were converged saddles that lead to the products, and those were at most 0.5 eV lower.", "As a test of the program alone, VASP made r²SCAN+rVV10 single points on the same structures for 1099 steps of smaller fragments without spin. Its barriers differed from our DFT code's by a mean 0.004 eV (0.6% of their mean size), and by at most 0.03."], "outcome": "The top is a saddle that was converged on DFT's forces, with a negative curvature along its mode. DFT relaxations from its two sides gave the structures before and after it. Those could stop at 0.05 eV/Å, so either may be a shelf and no true minimum.", "top_above_the_reactants_eV": {"rev-vdW-DF2": 0.07, "r²SCAN+rVV10": 0.11, "optB88-vdW": 0.1, "RPBE": 0.22, "range": "0.15 eV, 120% of their mean size (0.04 eV without RPBE)"}, "reaction_energy_eV": {"rev-vdW-DF2": -0.14, "r²SCAN+rVV10": -0.05, "optB88-vdW": -0.09, "RPBE": 0.07, "range": "0.21 eV, of values near zero (0.09 eV without RPBE)", "signs": "differ, but only by RPBE's"}, "rates": {"about": "By transition-state theory, at kT/h over the highest in free energy of the top and the two sides, with no tunnelling, diffusion or count of equivalent paths. Where two fragments meet, a constant is per site, and is to be multiplied by both coverages. The adsorbate's atoms vibrate harmonically on a rigid slab, with imaginary modes and those under 50 cm⁻¹ raised to that, which understates the entropy of what is loosely bound.", "°C": [200, 300, 400], "forward": {"rev-vdW-DF2_zero_point_change_to_the_top_eV": -0.01, "rev-vdW-DF2_prefactor_over_the_top_at_300_°C_per_s": "2.5e+12", "log10_rate_constant_per_s": {"rev-vdW-DF2": [11.7, 11.9, 12.0], "r²SCAN+rVV10": [11.3, 11.5, 11.6], "optB88-vdW": [11.4, 11.6, 11.7], "RPBE": [10.1, 10.5, 10.8], "range": [1.6, 1.4, 1.2], "range_without_RPBE": [0.4, 0.4, 0.4]}}, "backward": {"rev-vdW-DF2_zero_point_change_to_the_top_eV": 0.0, "rev-vdW-DF2_prefactor_over_the_top_at_300_°C_per_s": "1.4e+12", "log10_rate_constant_per_s": {"rev-vdW-DF2": [10.0, 10.4, 10.7], "r²SCAN+rVV10": [10.4, 10.7, 10.9], "optB88-vdW": [10.2, 10.5, 10.8], "RPBE": [10.6, 10.8, 11.0], "range": [0.6, 0.4, 0.3], "range_without_RPBE": [0.4, 0.3, 0.2]}}}, "in_rev-vdW-DF2": {"apart": {"MoI2*": "Mo to 3 Mo and 1 N; I to 2 Mo; I to 1 Mo", "MoI*": "Mo to 3 Mo and 1 N; I to 2 Mo", "I*": "I to 4 Mo"}, "along_the_path": {"before": {"eV_against_the_top_on_the_structures_mesh": -0.01, "parting_Mo1–I2_Å": 2.97, "bonded": "Mo to 3 Mo and 1 N; I to 2 Mo (×2)"}, "top": {"eV_against_the_top_on_the_structures_mesh": 0.0, "parting_Mo1–I2_Å": 3.19, "bonded": "Mo to 3 Mo and 1 N; I to 2 Mo (×2)"}, "after": {"eV_against_the_top_on_the_structures_mesh": -0.14, "parting_Mo1–I2_Å": 4.09, "bonded": "Mo to 3 Mo and 1 N; I to 4 Mo; I to 2 Mo"}}, "at_the_top": {"bonds_to_the_slab_Å": {"Mo1–N(s)": [2.04], "Mo1–Mo(s)": [2.25, 2.69, 3.16], "I2–Mo(s)": [2.87, 3.0], "I3–Mo(s)": [2.98, 3.01]}, "own_bonds_Å": {"Mo1–I2": 3.19, "Mo1–I3": 2.84}, "bader_charge_e": -0.42, "bader_charges_e": {"Mo1": 0.45, "I2": -0.45, "I3": -0.42}, "work_function_eV": {"clean": 4.15, "with_it": 4.07}, "d_band_centre_of_the_bonded_atoms_when_clean_eV": -0.3, "largest_move_of_a_slab_atom_Å": 0.27, "wavenumbers_cm-1": "18i 50 51 73 83 108 130 160 247", "structure_Å": "Mo1 0.00 0.00 1.50; I2 3.09 -0.41 2.14; I3 -2.73 -0.40 2.20; Mo(s) -0.67 1.17 -0.30; N(s) 0.99 -0.56 -0.19; Mo(s) 2.42 1.07 -0.22; Mo(s) -0.70 -1.94 -0.23; Mo(s) 2.48 -1.94 -0.36; Mo(s) -3.58 -1.86 -0.29; Mo(s) -3.60 1.04 -0.25"}}, "doubts": ["Some of these results are doubtful; see the notes after them."], "notes_on_the_results": {"doubts": ["MoI2* had the program's warning on its electronic state: density in vacuum."]}, "run_times": ["a search for a fragment's poses with the learned potential PET-MAD (111 atoms): 967 s on 16 vCPUs (Intel Xeon).", "a search for a step's saddles with the learned potential PET-MAD (111 atoms): 542 s on 16 vCPUs (AMD EPYC).", "rev-vdW-DF2 search for a saddle and its ends in our DFT code, with the learned potential PET-MAD choosing the steps, 2 runs (111 atoms): 783 to 786 s each on 16 vCPUs (AMD EPYC, Intel Xeon).", "rev-vdW-DF2 relaxation of a slab in our DFT code (108 atoms): 56 s on 16 vCPUs (AMD EPYC).", "rev-vdW-DF2 single point on a slab in our DFT code, with a search for lower electronic states, 3 runs (108 to 111 atoms): 35 to 896 s each on 16 vCPUs (AMD EPYC, Intel Xeon).", "r²SCAN+rVV10 single point on a slab in our DFT code, with a search for lower electronic states, 2 runs (108 to 111 atoms): 332 to 540 s each on 16 vCPUs (Intel Xeon).", "optB88-vdW single point on a slab in our DFT code, with a search for lower electronic states, 2 runs (108 to 111 atoms): 229 to 247 s each on 16 vCPUs (Intel Xeon).", "RPBE single point on a slab in our DFT code, with a search for lower electronic states, 2 runs (108 to 111 atoms): 76 to 180 s each on 16 vCPUs (AMD EPYC, Intel Xeon).", "searches for saddles and their ends with a learned potential, and not DFT (111 atoms): 20 s on one shared H100.", "rev-vdW-DF2 force constants of an adsorbate by finite differences in our DFT code (111 atoms): 279 s on 16 vCPUs (AMD EPYC)."]}